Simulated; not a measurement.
{"formula": "LaYScMg", "space_group": "F-43m", "property": "orbital make-up of the electronic states", "method": {"name": "r²SCAN, with Löwdin's projections of the states", "program": "our DFT code", "known_error": "In our tests on 61 crystals, our DFT code and VASP agreed within 0.05 eV on a centre and 1 point on a share nine times in ten, but another choice of orbitals often changes a share by 10 to 60% of itself, and typically moves a centre by 0.1 eV, or by 0.3 for an early metal's d and 0.7 for a metal's p."}, "notes": ["Our DFT code projects the states on free atoms' orbitals, made orthogonal by Löwdin's method, and our own script averages over energy, so counts and shares are approximate.", "A shell's centre is the mean energy of the middle 80% of its filled states, over all its element's atoms, and its marks are the means around their 10% and 90% points. Its count includes its share of the bonds, so a formally empty shell has one too.", "Energies are from the Fermi level, and states are counted down to −12 eV, or −17 for La 5d, Y 4d and Sc 3d. A shell may have gaps between its marks, so its centre is a mean and needn't be a level. Weight in a distant band can pull a mark far out, and the centre too.", "Densities of states are of both spins, and are converged to about 5%, except beside narrow peaks and in dips. Those at the Fermi level are averaged over about 0.1 eV, so beside a steep edge they take in its tail.", "The rest of the states lies in shells that aren't named, such as most elements' outer s, or in no orbital, as between the atoms. Most metals' empty p shells aren't projected on, so their neighbours' counts and shares take in part of that weight.", "The d shells of La, Y and Sc are wide enough to take in part of the neighbours' states, so their weight in the filled states and at the Fermi level can be too high.", "The f shell of La is empty in the free atom, so its count is mixed in from other states, and its weight in the filled states and at the Fermi level depends much on the projection."], "caution": "The crystal's structure or ground state is in some doubt; see the notes after the results.", "structure": {"cell": {"a": 7.8}, "sites": [["La", "4a", 0, 0, 0], ["Y", "4b", 0.5, 0.5, 0.5], ["Sc", "4c", 0.25, 0.25, 0.25], ["Mg", "4d", 0.75, 0.75, 0.75]], "relaxed_in": "r²SCAN", "starting_structure": "a calculated one from the Alexandria database"}, "values": {"filled_shells": {"La 5d": {"electrons_per_atom": 2.9, "centre_eV": -1.2, "lower_mark_eV": -2.6, "upper_mark_eV": -0.3}, "La 4f": {"electrons_per_atom": 0.1, "centre_eV": -0.55, "lower_mark_eV": -1.3, "upper_mark_eV": -0.1}, "Y 4d": {"electrons_per_atom": 2.2, "centre_eV": -0.98, "lower_mark_eV": -2.4, "upper_mark_eV": -0.2}, "Sc 3d": {"electrons_per_atom": 1.6, "centre_eV": -0.89, "lower_mark_eV": -2.2, "upper_mark_eV": -0.2}}, "states_at_the_fermi_level_per_eV_per_atom": 1.27, "mean_states_per_eV_per_atom_in_ranges_from_the_fermi_level": {"−1.5 to 0 eV": 1.05, "−0.3 to 0 eV": 0.8, "0 to 0.3 eV": 1.66, "0 to 1.5 eV": 1.4}, "shares_at_the_fermi_level_percent": {"Sc 3d": 30, "Y 4d": 27, "La 5d": 27, "La 4f": 4, "the rest": 12}, "states_at_the_fermi_level_per_eV_per_atom_of_its_element": {"La 5d": 1.35, "La 4f": 0.18, "Y 4d": 1.37, "Sc 3d": 1.54}}, "ground_state": {"method": "r²SCAN", "program": "our DFT code", "energy_above_hull_meV_per_atom": 86, "magnetic_order": "ferromagnetic", "kind_of_order_is_decided_in_this_method": false}, "notes_on_the_results": {"notes": ["Within 1.5 eV of the Fermi level the density of states, per eV and atom and averaged over about 0.1 eV, is highest (3.12) at +0.70 eV. It stays above half of that from +0.53 to +0.88 eV. Within 1.5 eV of the Fermi level it is lowest (0.32) at +1.10 eV.", "The remaining notes are on the crystal's structure and ground state.", "The magnetic order is undecided, since the lowest states are too close to rank with confidence. DFT often gives a metal weak moments that the real one lacks, so this one's may not be real."]}, "run_times": {"this_property": ["Our DFT code, r²SCAN single point with density of states, 2 runs (4 atoms, 15×15×15 k-mesh for the density of states, spin-polarised): 33 s (8×8×8 k-mesh) and 74 s (12×12×12 k-mesh) on 4 vCPUs (AMD EPYC)."]}}